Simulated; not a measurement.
{"step": "Al(CH3)3Cl* → Al(CH3)3* + Cl*", "face": "RhAl(110)", "about": "Part of a network of reactions for the thermal atomic layer deposition of RhAl on itself. The slab was cut from the crystal at rev-vdW-DF2's lattice (a = 2.990 Å), and is 6.4 Å thick, with its lowest 50% of atoms held and Al and Rh outermost. In rev-vdW-DF2 it had the lowest surface energy of 8 endings of 5 low-index faces that aren't polar, each in its smallest cell, at chemical potentials midway between those of the film's equilibria with its two neighbouring solids. In rev-vdW-DF2's tests of this slab with Cl, CO and an adatom, a finer k-mesh than the energies' moved an energy of adsorption by up to 0.04 eV (2.3%), a wider cell (where the site was the same) by 0.009 eV (0.5%), and more held layers by 0.06 eV (3.7%), where the percentages are of those energies' mean size.", "method": "Plane-wave PAW DFT in our DFT code. rev-vdW-DF2 made the structures and vibrations, from starts that learned potentials proposed, and r²SCAN+rVV10, optB88-vdW and RPBE are single points on those structures. optB88-vdW is close kin to rev-vdW-DF2, so their agreement shows little, and RPBE has no dispersion, so it binds large fragments too weakly. A star marks what is adsorbed. Each fragment is alone in its cell on a clean face, where a film that grows is crowded and rough. Energies are electronic, with no zero-point energy unless they say so. The slab is Al32Rh32, with its lowest 32 atoms held, in a cell of 1.01 nm² by 25 Å, with a dipole correction. Its k-mesh is 2×2 shifted for structures and 3×3 for energies, which are extrapolated from a Gaussian smearing of 0.2 eV. Each energy had a search for lower electronic states. rev-vdW-DF2's also tested for a magnet, and the other methods have spin only where it found one. Wavenumbers are with the slab held still, so by the reduced mass the stretch of a bond to one of its atoms is too low, by up to about half where that atom is much the lighter. Reactants and products are each at their lowest found, and apart, from runs that aren't among those timed here. For a metal complex that any cycle doses, a whole silane, H2, O2, O3 and N2O, that is only among the forms in which it lands from the gas. Atoms count as bonded within 1.22 times the sum of their covalent radii plus 0.1 Å, and hollows of different stacking aren't told apart.", "search": "The learned potential PET-MAD began 18 scans and 40 guesses with the bonds half made, and refined the lowest, which it also tried at 24 other places. Another learned potential climbed from 32 copies of the lowest tops. DFT tried 2 of the lowest paths, and a lower one may exist. Moves between sites and conformers are taken to be faster than the step. One calculator jumped between all these structures, which is the likely cause of any warning on its trajectory's energy.", "known_errors": ["Against 15 barriers of small molecules on Ru, Rh, Ir and NiAl, derived from measurements (three are those of functionals that match molecular beams, one of them RPBE), the mean absolute error was 0.41 eV (46% of the mean size) in rev-vdW-DF2, 0.50 (55%) in r²SCAN+rVV10, 0.35 (39%) in optB88-vdW and 0.16 (18%) in RPBE. On average rev-vdW-DF2 put the 7 from the gas 0.56 eV (77%) too low, the 5 splittings on the surface 0.29 eV (31%) too low and the 3 recombinations 0.28 eV (22%) too high. In rev-vdW-DF2, 29 differences between them of over 0.2 eV (0.87 on average) were 58% off, and 86% had the right sign. So rev-vdW-DF2 missed our pass mark (0.2 eV and 25%, with differences under 50% off and 85% right in sign). RPBE met it. Trends between faces are barely tested. No measured case had a halogen, a precursor or a large ligand, or was on Mo or a silicide.", "In all 26 whole reactions that were checked against tabulated enthalpies (of metal halides, carbonyls and RuO₄), all four methods put the way from the gaseous precursor to the film too far uphill, by a mean 1.6 to 1.9 eV a molecule (47% to 57% of the mean size). Their spread doesn't show this error, and how it's shared among the steps is unknown.", "A random 162 steps were searched again on PET-MAD alone, about three times as hard and from another seed. In rev-vdW-DF2 its top was over 0.1 eV lower (about 14% of a typical barrier) in 24, and that much higher in 11. Only 10 of the lower ones were converged saddles that lead to the products, and those were at most 0.5 eV lower.", "As a test of the program alone, VASP made r²SCAN+rVV10 single points on the same structures for 1099 steps of smaller fragments without spin. Its barriers differed from our DFT code's by a mean 0.004 eV (0.6% of their mean size), and by at most 0.03."], "outcome": "The top is a saddle that was converged on DFT's forces, with a negative curvature along its mode. DFT relaxations from its two sides gave the structures before and after it. Those could stop at 0.05 eV/Å, so either may be a shelf and no true minimum.", "top_above_the_reactants_eV": {"r²SCAN+rVV10": 0.21, "optB88-vdW": 0.14, "RPBE": 0.11}, "reaction_energy_eV": {"rev-vdW-DF2": -0.5, "r²SCAN+rVV10": -0.49, "optB88-vdW": -0.49, "RPBE": -0.56, "range": "0.07 eV, 14% of their mean size (0.01 eV without RPBE)", "signs": "agree"}, "rates": {"about": "By transition-state theory, at kT/h over the highest in free energy of the top and the two sides, with no tunnelling, diffusion or count of equivalent paths. Where two fragments meet, a constant is per site, and is to be multiplied by both coverages. The adsorbate's atoms vibrate harmonically on a rigid slab, with imaginary modes and those under 50 cm⁻¹ raised to that, which understates the entropy of what is loosely bound.", "°C": [200, 300, 400], "forward": {"rev-vdW-DF2_zero_point_change_to_the_top_eV": -0.01, "rev-vdW-DF2_prefactor_over_the_top_at_300_°C_per_s": "3.2e+12", "log10_rate_constant_per_s": {"rev-vdW-DF2": [11.0, 11.3, 11.5], "r²SCAN+rVV10": [10.4, 10.8, 11.0], "optB88-vdW": [11.1, 11.3, 11.5], "RPBE": [11.4, 11.6, 11.7], "range": [1.0, 0.8, 0.7], "range_without_RPBE": [0.7, 0.5, 0.5]}}, "backward": {"rev-vdW-DF2_zero_point_change_to_the_top_eV": 0.0, "rev-vdW-DF2_prefactor_over_the_top_at_300_°C_per_s": "2.0e+12", "log10_rate_constant_per_s": {"rev-vdW-DF2": [5.3, 6.5, 7.4], "r²SCAN+rVV10": [4.8, 6.1, 7.0], "optB88-vdW": [5.5, 6.7, 7.5], "RPBE": [5.1, 6.3, 7.2], "range": [0.7, 0.6, 0.5], "range_without_RPBE": [0.7, 0.6, 0.5]}}}, "in_rev-vdW-DF2": {"apart": {"Al(CH3)3Cl*": "Al to 2 Al and 1 Rh; C to 1 Al and 1 Rh; H to 1 Al; Cl to 1 Al and 2 Rh", "Al(CH3)3*": "Al to 2 Al and 2 Rh; C to 1 Rh", "Cl*": "Cl to 1 Al and 2 Rh"}, "along_the_path": {"before": {"eV_against_the_top_on_the_structures_mesh": -0.13, "parting_Al1–Cl14_Å": 2.72, "bonded": "Al to 1 Al and 1 Rh; C to 1 Al and 1 Rh; Cl to 1 Al and 2 Rh"}, "top": {"eV_against_the_top_on_the_structures_mesh": 0.0, "parting_Al1–Cl14_Å": 3.32, "bonded": "Al to 1 Al and 1 Rh; C to 1 Rh; Cl to 2 Rh"}, "after": {"eV_against_the_top_on_the_structures_mesh": -0.22, "parting_Al1–Cl14_Å": 3.9, "bonded": "Al to 2 Al and 1 Rh; C to 1 Rh; Cl to 1 Al and 2 Rh"}}, "at_the_top": {"bonds_to_the_slab_Å": {"Al1–Rh(s)": [2.57], "Al1–Al(s)": [2.93], "C6–Rh(s)": [2.28], "Cl14–Rh(s)": [2.56, 2.58]}, "own_bonds_Å": {"Al1–C2": 1.98, "Al1–C6": 2.25, "Al1–C10": 1.98}, "bader_charge_e": -0.32, "bader_charges_e": {"Al1": 2.15, "C2": -0.71, "C6": -0.48, "C10": -0.72, "Cl14": -0.55}, "work_function_eV": {"clean": 5.05, "with_it": 4.84}, "d_band_centre_of_the_bonded_atoms_when_clean_eV": -1.61, "largest_move_of_a_slab_atom_Å": 0.27, "wavenumbers_cm-1": "74i 61 71 86 92 112 114 124 148 164 173 194 208 219 285 363 549 584 611 648 657 697 705 735 1170 1178 1222 1375 1384 1395 1398 1404 1465 2763 2858 2915 2915 2982 2986 3003 3008 3008", "structure_Å": "Al1 0.00 0.00 2.37; C2 -0.81 -1.52 3.33; H3 -1.91 -1.52 3.24; H4 -0.45 -2.50 2.96; H5 -0.59 -1.46 4.41; C6 2.18 -0.44 2.07; H7 1.68 -1.02 2.89; H8 2.49 0.53 2.48; H9 3.10 -1.06 2.01; C10 0.11 1.76 3.26; H11 0.33 1.59 4.33; H12 -0.85 2.30 3.22; H13 0.89 2.44 2.87; Cl14 -3.18 0.87 1.97; Al(s) -1.45 -0.42 -0.13; Rh(s) 1.11 -0.29 0.07; Rh(s) -4.05 -0.31 -0.16; Rh(s) -2.37 2.04 -0.17"}}, "doubts": ["Some of these results are doubtful; see the notes after them."], "notes_on_the_results": {"doubts": ["Al(CH3)3Cl* has a pose 0.47 eV lower in rev-vdW-DF2 that counts as broken, though its Al–C distance is only 2.76 Å, so its energy depends on where a bond is taken to end."]}, "run_times": ["a search for a fragment's poses with the learned potential PET-MAD (78 atoms): 524 s on 16 vCPUs (AMD EPYC).", "a search for a step's saddles with the learned potential PET-MAD (78 atoms): 511 s on 16 vCPUs (AMD EPYC).", "rev-vdW-DF2 search for a saddle and its ends in our DFT code, with the learned potential PET-MAD choosing the steps (78 atoms): 979 s on 16 vCPUs (Intel Xeon).", "rev-vdW-DF2 relaxation of a slab in our DFT code (64 atoms): 21 s on 16 vCPUs (AMD EPYC).", "rev-vdW-DF2 single point on a slab in our DFT code, with a search for lower electronic states, 3 runs (64 to 78 atoms): 12 to 155 s each on 16 vCPUs (AMD EPYC).", "r²SCAN+rVV10 single point on a slab in our DFT code, with a search for lower electronic states, 2 runs (64 to 78 atoms): 72 to 82 s each on 16 vCPUs (AMD EPYC).", "optB88-vdW single point on a slab in our DFT code, with a search for lower electronic states, 2 runs (64 to 78 atoms): 21 to 42 s each on 16 vCPUs (AMD EPYC).", "RPBE single point on a slab in our DFT code, with a search for lower electronic states, 2 runs (64 to 78 atoms): 18 to 24 s each on 16 vCPUs (AMD EPYC).", "searches for saddles and their ends with a learned potential, and not DFT (78 atoms): 33 s on one shared H100.", "rev-vdW-DF2 force constants of an adsorbate by finite differences in our DFT code, 3 runs (78 atoms): 235 to 351 s each on 16 vCPUs (AMD EPYC)."]}